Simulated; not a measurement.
{"formula": "V2I3Br3", "space_group": "Pm", "property": "refractive index and optical absorption", "method": {"name": "r²SCAN+U+rVV10 by independent particles, moved to HSE06's gap, without excitons, local fields, phonons or spin–orbit coupling", "program": "dft", "known_error": "We have no test on magnets, and in our tests on 54 other crystals with direct gaps over 1.2 eV, it missed the refractive index measured below the gap by 3% on average."}, "notes": ["In a magnet one shift for all transitions is crude, and those within an ion's own shell, which colour many such crystals, are missing. Local fields would lower the index and the absorption most for light polarised perpendicular to its chains. If p, d or f levels of I form a band edge, spin–orbit coupling mixes them, which can brighten a weak or forbidden transition, though not one that parity forbids, and can shrink the spread between polarisations.", "Spin–orbit coupling, which is left out, narrows the band gap by an estimated 0.07 eV, and may move the onsets by as much.", "HSE06 can hold up moments and open a false gap in a compound that is really a metal, as many with one d electron or a mixed valence are.", "The onsets share the error of HSE06's gap. In our tests on 44 magnetic insulators of 3d metals, HSE06 missed the measured gap, mostly an edge of absorption, by 0.7 eV on average, and was usually too wide.", "The remaining notes are on the crystal's structure and ground state.", "In our tests on five chlorides and bromides, the gap in r²SCAN with a U was up to 1.5 eV too narrow.", "r²SCAN+U+rVV10 can choose the wrong magnetic order, or give one to a crystal that really has none."], "structure": {"cell": {"a": 6.678, "b": 6.413, "c": 6.89, "beta": 118.31}, "sites": [["V", "2c", 0, 0.2528, 0], ["I", "1a", 0.0144, 0, 0.6852], ["I", "1a", 0.3257, 0, 0.3167], ["I", "1b", 0.6717, 0.5, 0.68], ["Br", "1a", 0.7069, 0, 0.0078], ["Br", "1b", 0.2978, 0.5, 0.995], ["Br", "1b", 0.9861, 0.5, 0.2845]], "relaxed_in": "r²SCAN+U+rVV10 (U = 1 eV on V)", "starting_structure": "a calculated one from the Open Quantum Materials Database"}, "values": {"refractive_index_at_long_wavelengths": 2.26, "electronic_permittivity": 5.1, "refractive_index_at_589_nm": 2.73, "refractive_index_at_589_nm_by_polarisation": {"at 14° from a": 2.52, "at 43° from c": 2.79, "along b": 2.86}, "birefringence_at_long_wavelengths": 0.205, "birefringence_at_589_nm": 0.335, "abbe_number": null, "onset_of_direct_absorption_at_1_per_μm_eV": 1.98, "onset_above_band_gap_eV": 0.14, "onset_of_direct_absorption_at_10_per_μm_eV": 2.29, "direct_absorption_at_589_nm_per_μm": 5.2, "efficiency_of_an_ideal_solar_cell_0.5_μm_thick_by_direct_absorption_percent": 21.5}, "ground_state": {"method": "r²SCAN+U+rVV10", "program": "dft", "energy_above_hull_meV_per_atom": 50, "magnetic_order": "antiferromagnetic"}, "notes_on_the_results": {"notes": ["Every transition is moved up by 0.93 eV, which makes the least direct gap 1.93 eV, as in HSE06. The band gap in HSE06 is 1.85 eV, and without phonons nothing is absorbed between the two.", "The transition across r²SCAN+U+rVV10's least direct gap is weak: its Kane energy 2|p|²/m is 0.02 eV, as a mean over polarisations. No transition at that point up to 3.0 eV higher has a mean Kane energy of 1 eV.", "Some polarisation reaches 1 per μm at 1.93 eV, and at 2.05 eV all of them do, a spread of 0.12 eV. The first polarisation lies at 7° from c and the last nearly perpendicular to the bc plane, 87° apart.", "Up to 9 eV, the mean ε₂, smoothed by 0.1 eV, has peaks of 1.9 at 2.3 eV, 5.6 at 4.7 eV and 4.7 at 5.5 eV.", "Light of 589 nm lies above the direct gap, so the index there is the real part of a complex one, which we haven't tested and which can change fast with the wavelength. The mean index doesn't rise from 656 nm to 486, where it is 2.52 and 2.45, so it has no Abbe number.", "Sunlight (AM1.5G) offers 18.3 mA/cm² above the band gap of 1.85 eV, of which a film 500 nm thick on a mirror, with no reflection at its front, absorbs 15.1 by direct transitions. With only the radiative loss of a perfect absorber with that gap, a film's efficiency would be 21.5%."]}, "run_times": {"this_property": ["HSE06 single point with band energies (16 atoms, 18 k-points, bands at 8 k-points, spin-polarised): 95 s on 16 vCPUs (Intel Xeon).", "r²SCAN+U+rVV10 single point with independent-particle optics (16 atoms, 96 k-points, 208 bands, k·p interpolation between the k-points, spin-polarised): 1.8 min on 16 vCPUs (AMD EPYC).", "r²SCAN+U+rVV10 single point with independent-particle optics (16 atoms, 96 k-points, 1 k-point for the optics, 47 empty bands, spin-polarised): 88 s on 16 vCPUs (AMD EPYC).", "Together these used 77 vCPU-minutes."]}}